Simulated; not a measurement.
{"property": "capture of carriers at a defect's level", "host": "crystalline InGaZnO₄, with Ga and Zn ordered in rows", "formula": "InGaZnO4", "space_group": "P2/m", "defect": "Si on a site of Ga next to an interstitial F", "symbol": "Si_Ga–F_i", "level": "(+2/+1)", "series": ["Capture at the levels of Si_Ga–F_i in crystalline InGaZnO₄, with Ga and Zn ordered in rows", "Capture at the (+2/+1) level of Si_Ga in crystalline InGaZnO₄, with Ga and Zn ordered in rows, alone and with a neighbouring defect", "Capture at the (+2/+1) level of F_i in crystalline InGaZnO₄, with Ga and Zn ordered in rows, alone and with a neighbouring defect"], "method": "Every value is calculated by DFT, and not measured, in our plane-wave PAW DFT code. Each is under its method's name: the screened hybrid HSE06; DD-r²SCAN, which is r²SCAN with a share of 1/ε∞ = 0.247 of unscreened exact exchange; the middle-range hybrid HISS; or plain r²SCAN, whose gap is too narrow. The cell has 168 sites, on r²SCAN's lattice, with one mean-value k-point and smooth cutoffs centred on 510 eV (HSE06 and HISS) and 570 eV (DD-r²SCAN and r²SCAN). Each charge's start came from a search of many sites, shapes and spins in r²SCAN and HSE06, on an earlier build. HSE06 relaxed those starts. To find two states that a downhill path joins, one charge's structure is then given the other charge and relaxed. Each method relaxed both states at those spins, and followed each along the line through the minima, with closed shells kept unpolarised. Lower electronic states were searched for at both minima's structures, and not at the other points. The points take a looser SCF tolerance than the default, which moved a test's energy by under 0.2 meV. Where the carrier leaves its orbital on the defect, the difference of the two curves is extended as a straight line. Levels have Kumagai and Oba's correction (Phys. Rev. B 89, 195205), and count from that method's own band edges. The ions beyond the cell are added, as a second vibration that a point charge displaces, to the relaxation energies, Huang–Rhys factors, light, barriers and cross-sections. Cross-sections follow Alkauskas, Yan and Van de Walle (Phys. Rev. B 90, 075202), on each method's anharmonic curves. All take HSE06's electron–phonon coupling with the bands within 26 meV of the edge, uncorrected for the cell's charge, and a point charge's Sommerfeld factor at HSE06's harmonic mean mass. That analysis is by our own code. There is no spin–orbit coupling, dispersion term, vibrational entropy or narrowing of the gap by vibrations.", "lab_check": {"result": "This kind missed most of the marks that were set before it was compared with measurements. Only its levels passed. The figures are HSE06's, mostly for Si, Ge and GaN, and no gate oxide or silicon nitride was checked.", "levels": "Passed in HSE06 and DD-r²SCAN, and missed in the other two. 55 of 57 were found, and missed by 0.13 eV on average (10% of the gap), and by up to 0.67. DD-r²SCAN's missed by 0.13, HISS's by 0.18 and r²SCAN's by 0.28. Differences within a host missed by 0.14 eV, which is 90% of their mean size, though those over 0.2 eV had the right sign in 93% of pairs. The only three in oxides (Ga₂O₃ and ZnO) were all about 0.4 eV too shallow (34 to 71% of their depth). HSE06's gaps of GaN and AlN are 8% too narrow, and the other hybrids' 5 to 16% too wide. Oxides' gaps may be further off.", "relaxation_energies": "Missed. 20 were too large by 0.17 eV on average (53% of the measured mean), as an offset and not a factor, and the other hybrids' were larger still. In GaN about 0.07 eV of that comes from how the measured ones are defined. Changes within a host were good to 28%, and those over 0.1 eV had the right sign in 96% of pairs. Ten phonon energies were 37% too low, largely as they leave out the ions beyond the cell.", "light": "Missed. All 16 energies were too low, by 0.45 eV on average (17%; DD-r²SCAN's missed by 12% and HISS's by 11%) and by up to 1.3 in ZnO, though changes over 0.2 eV within a host all had the right sign. Ten widths in GaN were within 11% on average, but their order was unreliable.", "cross_sections": "Missed badly. 30 of 44 got a value. The 16 that release under three times their relaxation energy were off by a median factor of 10, and by up to 10⁵. The other 14 were off by a median factor of about 6,000, and by up to 10¹⁰ or more, nearly all too low, as were all 7 at attractive centres.", "barriers": "Missed. The cross-sections' own had a value for only 11, which missed by 0.02 eV on average, or as much as their size. Of the 16 classical barriers on the curves, 8 were under 0.1 eV, and the rest were 0.12 to 2.3 eV. So a high barrier or a small cross-section here doesn't show that the real capture is slow."}, "known_error": "A random sample, of 69 levels of 25 defects, was repeated in HSE06 in a cell about twice as large, at one k-point. In gaps over 2 eV the levels moved by 0.3% of the gap on average, the relaxation energies by 1.5% of their mean and the barriers by 5% of theirs. In narrower gaps those were 1.3%, 7% and 27%, the last mostly in a few cases. Cross-sections typically moved under twofold, but at worst by over 10⁵ (in Ge). By the later, fuller set of those repeats, about one in nine distances between the minima, and one in seven Huang–Rhys factors, moved by 10% or more. Searching 26 crossings in all coordinates changed their barriers by about 20% of their mean, and lowered 5 by over 0.1 eV. In a small cell, VASP's HSE06 repeated 172 sums of the two relaxation energies to 0.3% of their mean in the wider gaps, and to 0.5% in the narrower. In one more it ended in another electronic state, and was 55% higher. A barrier that rests on an extended curve is rough. Searching 61 defects again, with three times the random moves, found a lower state at 7 of their 183 stable charges (4%).", "definitions": "Q is the mass-weighted distance along the straight line from the higher charge's minimum (x = 0) to the lower's (x = 1). A charge's relaxation energy is its energy at the other's structure above its own minimum. Its phonon energy is from the cell's curvature along Q about that minimum, and its Huang–Rhys factor counts the phonons in its relaxation. A barrier on the curves is the least classical energy at which the two states meet, with the carrier at its band's edge. Tunnelling or a crossing off the line can make a real activation energy far lower, and a repulsive centre's field adds to it. Marcus's is (released − λ)²/4λ, for the mean relaxation energy λ, where the two are within twofold. A capture is inverted if it releases more than the final charge's relaxation energy. Light's energies are vertical ones, between the level and that band's edge. They're given where they lie in the gap and both charges keep the carrier on the defect, and don't show that it glows. A width is at half height, for a Gaussian. It takes one vibration along the line for all those in the cell, and so is narrower than they would give wherever soft and stiff ones both take part. A cross-section is for direct capture by many phonons alone, into one final structure, and is the coefficient over √(3kT/m), with the density-of-states mass. It leaves out capture through excited or hydrogen-like states, other vibrations, Auger capture and light, so a real one can be far larger. The carrier is taken to be in its band, though many oxides trap holes by themselves. A host's atom between the sites, with an empty site beside it, has sometimes just swung aside by about 1 Å, with its bonds whole. A small v is a vacancy.", "notes_with_values_in_HSE06_unless_they_name_another_method": ["Some of these results are doubtful; see the notes after them."], "band_gap_eV": {"HSE06": 3.02, "DD-r²SCAN": 4.08, "HISS": 4.04, "r²SCAN": 1.79}, "level_above_valence_band_eV": {"HSE06": 0.16, "DD-r²SCAN": 0.8, "HISS": 0.64}, "distance_between_the_minima_u½Å": {"HSE06": 3.32, "DD-r²SCAN": 3.44, "HISS": 3.51}, "longest_move_of_an_atom_Å": {"HSE06": 0.23, "DD-r²SCAN": 0.26, "HISS": 0.24}, "part_of_each_relaxation_energy_from_ions_beyond_the_cell_eV": 0.26, "states": [{"charge": 2, "net_spin_μB": 2, "structure_in_HSE06": "One F lies between the sites, with 1 Ga at 1.88 Å, 2 Zn at 1.94 to 2.11 Å and 3 O at 2.34 to 2.40 Å. One Si lies 0.31 Å from a 5-fold site of Ga, with 4 O at 1.64 to 1.66 Å. Those two atoms are 3.50 Å apart. Of the host's other atoms, these have drawn apart: Ga–O from 1.89 to 2.88 Å.", "relaxation_is_a_rough_one_from_an_extended_curve_in": "HSE06", "relaxation_energy_eV": {"HSE06": 1.01, "DD-r²SCAN": 1.15, "HISS": 1.25}, "phonon_energy_meV": {"HSE06": 25, "DD-r²SCAN": 25, "HISS": 26}, "Huang_Rhys_factor": {"HSE06": 33.0, "DD-r²SCAN": 39.0, "HISS": 42.0}}, {"charge": 1, "net_spin_μB": 1, "structure_in_HSE06": "One F lies between the sites, with 1 Ga at 1.84 Å, 2 Zn at 1.95 to 2.25 Å and 1 O at 2.29 Å. One Si lies on a 5-fold site of Ga, with 4 O at 1.63 to 1.68 Å. Those two atoms are 3.64 Å apart. Of the host's other atoms, these have drawn apart: Ga–O from 1.89 to 3.06 Å.", "relaxation_energy_eV": {"HSE06": 1.31, "DD-r²SCAN": 1.41, "HISS": 1.46}, "phonon_energy_meV": {"HSE06": 30, "DD-r²SCAN": 31, "HISS": 31}, "Huang_Rhys_factor": {"HSE06": 39.0, "DD-r²SCAN": 41.0, "HISS": 43.0}}], "electron_capture": {"reaction": "Si_Ga–F_i(+2) + e⁻ → Si_Ga–F_i(+1)", "centre": "attractive", "energy_released_eV": {"HSE06": 2.86, "DD-r²SCAN": 3.29, "HISS": 3.41}, "barrier_rests_on_an_extended_curve_in": "HSE06, DD-r²SCAN and HISS", "Marcus's_barrier_eV": {"HSE06": 0.62, "DD-r²SCAN": 0.79, "HISS": 0.78}, "emitted_light_eV": {"HSE06": 1.55, "DD-r²SCAN": 1.88, "HISS": 1.94}, "its_width_at_0_K_eV": {"HSE06": 0.51, "DD-r²SCAN": 0.53, "HISS": 0.54}, "doubts_on_the_cross_section": "An attractive centre often captures much faster through its hydrogen-like states.", "direct_multiphonon_cross_section_at_300_K_cm²": {"HSE06": 2.1e-20, "DD-r²SCAN": 4.4e-22, "HISS": 1.6e-22}, "its_range_among_the_hybrids_in_decades": 2.1, "in_HSE06": {"coupling_eV_per_u½Å": 0.011, "coupling_taken_at": "Si_Ga–F_i(+2)", "Sommerfeld_factor_at_300_K": 14.0, "coefficient_at_300_K_cm³_per_s": 4.9e-13, "cross_section_cm²": {"150 K": 6.9e-22, "450 K": 2.6e-19}, "its_activation_energy_near_300_K_eV": 0.16}}, "hole_capture": {"reaction": "Si_Ga–F_i(+1) + h⁺ → Si_Ga–F_i(+2)", "centre": "repulsive", "energy_released_eV": {"HSE06": 0.16, "DD-r²SCAN": 0.8, "HISS": 0.64}, "barrier_on_the_curves_eV": {"DD-r²SCAN": 0.04, "HISS": 0.09}, "Marcus's_barrier_eV": {"HSE06": 0.21, "DD-r²SCAN": 0.05, "HISS": 0.1}, "absorbed_light_that_frees_the_carrier_eV": {"HSE06": 1.47, "DD-r²SCAN": 2.21, "HISS": 2.1}, "doubts_on_the_cross_section": "The coupling along the line is very weak, as it is where symmetry forbids it, so other vibrations, or a band just past the edge, may carry the capture.", "direct_multiphonon_cross_section_at_300_K_cm²": {"HSE06": 2.3e-23, "DD-r²SCAN": 3.5e-20, "HISS": 4e-21}, "its_range_among_the_hybrids_in_decades": 3.2, "in_HSE06": {"coupling_eV_per_u½Å": 0.0023, "coupling_taken_at": "Si_Ga–F_i(+2)", "Sommerfeld_factor_at_300_K": 0.00055, "coefficient_at_300_K_cm³_per_s": 1.9e-16, "cross_section_cm²": {"150 K": "under 1e-24", "450 K": 6e-22}, "its_activation_energy_near_300_K_eV": 0.24}}, "agreement_between_methods": {"the_level_lies": {"in the gap's lower half": "HSE06, DD-r²SCAN and HISS"}, "the_lower_barrier_on_the_curves_is": {"the hole's": "HSE06, DD-r²SCAN and HISS"}, "the_electron's_capture_is": {"inverted": "HSE06, DD-r²SCAN and HISS"}, "the_hole's_capture_is": {"not inverted": "HSE06, DD-r²SCAN and HISS"}, "range_of_λ_among_the_hybrids_as_percent_of_its_mean": 16}, "atoms_in_HSE06": {"orbital_that_takes_the_carrier": "By Löwdin's projections at x = 0.5 and one k-point, which can make like atoms differ, it has 69% on O7 (mostly p) and 10% on O1 (mostly p), and 3% on the half of the atoms that is furthest from the defect.", "bonds_and_near_distances_that_change_most_Å_from_+2_to_+1": ["Zn1–O7 2.170 → 1.950", "Zn2–O7 2.145 → 1.959", "Zn1–O5 2.120 → 2.305", "Zn2–F1 2.114 → 2.251", "Zn3–O1 2.097 → 2.030", "Ga2–O7 1.844 → 1.780"], "columns": "atom | place at x = 0, in Å from the defect's middle | move to x = 1, in Å | moments at x = 0 and 1, in μB | Bader charges likewise", "nearest_atoms": ["F1 | -0.97 -0.44 -1.39 | -0.18 0.06 -0.09 | 0.02 0.03 | -0.78 -0.78", "Si1 | 0.97 0.44 1.39 | 0.03 0.02 -0.05 | 0.01 0.00 | 3.29 3.29", "O1 | 2.33 1.21 0.90 | 0.07 0.03 0.15 | 0.08 0.00 | -1.50 -1.54", "O2 | 0.95 0.41 3.03 | -0.02 -0.01 -0.01 | 0.00 0.00 | -1.53 -1.51", "O3 | -0.37 1.30 0.92 | 0.01 0.02 0.04 | 0.01 0.00 | -1.52 -1.53", "O4 | 0.98 -1.15 0.90 | 0.02 -0.01 0.05 | 0.01 0.00 | -1.53 -1.53", "Ga1 | -2.30 -1.77 -1.40 | -0.01 -0.03 -0.03 | 0.00 0.00 | 2.02 2.02", "Zn1 | -0.77 1.49 -1.51 | 0.23 -0.01 -0.01 | 0.03 0.02 | 1.42 1.40", "Zn2 | 0.85 -1.51 -1.50 | 0.01 0.12 -0.01 | 0.01 0.00 | 1.41 1.40", "O5 | -2.68 1.01 -0.73 | 0.03 0.14 0.06 | 0.47 0.59 | -1.03 -0.94", "O6 | -0.70 -2.76 -1.12 | 0.03 0.05 -0.01 | 0.00 0.00 | -1.33 -1.33", "O7 | 1.20 0.60 -1.31 | -0.06 -0.07 0.09 | 0.79 0.00 | -0.80 -1.33", "O8 | -2.41 -1.54 -3.30 | -0.02 -0.04 -0.04 | 0.00 0.00 | -1.32 -1.32", "O9 | -2.41 -1.53 0.65 | -0.01 0.01 -0.01 | 0.00 0.00 | -1.33 -1.33", "O10 | 0.88 -1.48 -3.46 | -0.01 -0.03 -0.02 | 0.01 0.00 | -1.30 -1.30", "Zn3 | 2.62 3.27 1.17 | 0.00 -0.01 0.01 | 0.00 0.00 | 1.37 1.37", "Ga2 | 2.78 1.50 -1.60 | -0.13 -0.09 0.02 | 0.01 0.00 | 1.98 1.97"]}, "curves_in_HSE06": {"columns": "x | Q in u½Å | the cell's energy in eV above its own minimum, of Si_Ga–F_i(+2) | of Si_Ga–F_i(+1). Brackets mark a point that the curve leaves out, as one charge's electrons are changing their state there or before it, and a dash one that wasn't obtained.", "points": ["-1.71 | -5.67 | 2.603 | –", "-1.26 | -4.19 | 1.404 | –", "-0.84 | -2.77 | 0.606 | –", "-0.41 | -1.37 | 0.147 | (1.629)", "0.00 | 0.00 | 0.000 | 1.044", "0.25 | 0.83 | 0.051 | 0.604", "0.50 | 1.66 | 0.200 | 0.276", "0.75 | 2.49 | 0.428 | 0.071", "1.00 | 3.32 | (0.576) | 0.000", "1.35 | 4.49 | (0.708) | 0.153", "1.69 | 5.61 | (1.145) | 0.616", "2.03 | 6.73 | (1.917) | 1.416", "2.37 | 7.86 | (3.086) | 2.616"]}, "host_crystal": {"primitive_cell_Å": ["6.6346 0.0248 0.0275", "-1.6479 2.8543 0.0000", "1.6985 0.9806 8.6074"], "supercell_matrix": [[-2, -3, 1], [0, 3, -1], [-1, -3, -1]], "nearest_image_Å": 13.2, "means_over_directions_in_r²SCAN": {"optical_permittivity": 4.05, "static_permittivity": 11.9, "mean_longitudinal_optical_phonon_meV": 70}, "masses_of_one_band_and_valley_in_HSE06": {"electron": {"density_of_states": 0.25, "harmonic_mean": 0.25}, "hole": {"density_of_states": 2.1, "harmonic_mean": 1.7}}}, "notes_on_the_results": {"notes_with_values_in_HSE06_unless_they_name_another_method": ["The search for starts, in HSE06 or r²SCAN, met a state well under its own lowest Si_Ga–F_i(+2), at this charge or another, in which the host had rearranged further or another defect had formed. That state wasn't taken as a start.", "The search for starts, in HSE06 or r²SCAN, met a state well under its own lowest Si_Ga–F_i(+1), at this charge or another, in which the host had rearranged further or another defect had formed. That state wasn't taken as a start.", "In the search for starts this pair at +2 lay above its separated parts at every Fermi level, so there it isn't bound, and would last only while they can't move.", "In r²SCAN a carrier spread over the cell on relaxing, so there are no values."]}, "run_times": ["HSE06 relaxation and search for lower electronic states in our DFT code, 3 runs (169 atoms): 33 to 43 s each on one H100.", "HSE06 in our DFT code: both charges' relaxations, the points of both curves, and the searches for lower electronic states (169 atoms): 287 s on one H100.", "HSE06 relaxation of the perfect supercell, and band edges in the primitive cell, in our DFT code (168 atoms): 20 s on one H200.", "HSE06 electron–phonon couplings with the band edges in our DFT code (169 atoms): 128 s on one H100.", "DD-r²SCAN in our DFT code: both charges' relaxations, the points of both curves, and the searches for lower electronic states (169 atoms): 497 s on one H100.", "DD-r²SCAN relaxation of the perfect supercell, and band edges in the primitive cell, in our DFT code (168 atoms): 20 s on one H200.", "HISS in our DFT code: both charges' relaxations, the points of both curves, and the searches for lower electronic states (169 atoms): 509 s on one H100.", "HISS relaxation of the perfect supercell, and band edges in the primitive cell, in our DFT code (168 atoms): 41 s on one H200.", "r²SCAN in our DFT code: both charges' relaxations, the points of both curves, and the searches for lower electronic states (169 atoms): 1,595 s on 32 vCPUs (AMD EPYC 9755).", "r²SCAN relaxation of the perfect supercell, and band edges in the primitive cell, in our DFT code (168 atoms): 36 s on 32 vCPUs (AMD EPYC)."]}